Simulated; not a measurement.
{"formula": "Sc2FeSn6", "space_group": "Cmmm", "property": "magnetic ground state among collinear orders", "method": {"name": "r²SCAN", "program": "dft", "known_error": "On metals of V to Ni other than oxides and halides in our tests, it told rightly whether a magnet has a net moment or is an antiferromagnet in 82 of 96, made strong magnets' net moments 14% too large on average, and gave moments to 13 of 22 that have no magnetic order. Its competing phases and elements may have used any of our builds. Put on one zero, their energies agreed within 0.13 meV per atom in nine of ten, but about one magnetic run in fifty ended in another state."}, "notes": ["The moments are spins alone, and a site's is that within a sphere whose radius is about 0.4 of its atom's shortest bond.", "The values with spin–orbit coupling rest on a further run, with no atom moved and the spins started along c. All the others leave it out.", "r²SCAN puts the magnetic metals Cr, Fe and Co too low in energy beside many of their compounds, so one that has been made can seem unstable, most of all where that element is among its competing phases. r²SCAN puts grey tin, the reference for Sn, about 0.1 eV per atom too far below white tin, the metal (against the real difference in Mehl et al., arXiv:2010.07168). So a metal's formation energy can be about 0.1 eV too high for each Sn atom, as our fit to measured intermetallics also finds, with a wide scatter. That changes its energy above the hull only where elemental Sn is a competing phase.", "Plain r²SCAN's moments in the antiferromagnetic metals that we tested were about right where the measured ones are large, but 1 to 2 μB too high where those are about 2 μB or less. Plain r²SCAN also gives moments, small or large, to many metals that have no magnetic order."], "caution": "Some of these results are doubtful; see the notes after them.", "values": {"magnetic_order": "antiferromagnetic", "kind_of_order_is_decided_in_this_method": true, "net_moment_μB_per_formula_unit": 0.0, "site_moments_μB": {"Fe": [2.48, -2.48]}, "with_spin_orbit": {"sizes_of_spin_moments_μB": {"Fe": 2.48}}, "without_it_on_the_same_k_points": {"sizes_of_spin_moments_μB": {"Fe": 2.48}}, "list_of_orders": [{"order": "the ground state's order (spins opposed in all of the Fe–Fe pairs at 4.29 Å and half at 11.42 Å)", "energy_meV_per_magnetic_atom": -53}, {"order": "spins opposed in half of the Fe–Fe pairs at 4.29 Å and half at 11.42 Å", "energy_meV_per_magnetic_atom": -11.8}, {"order": "spins opposed in half of the Fe–Fe pairs at 4.29 Å and none at 11.42 Å", "energy_meV_per_magnetic_atom": -11.5}, {"order": "spins opposed in half of the Fe–Fe pairs at 4.29 Å and all at 11.42 Å", "energy_meV_per_magnetic_atom": -10.1}, {"order": "parallel spins", "energy_meV_per_magnetic_atom": 0}]}, "structure": {"cell": {"a": 4.285, "b": 22.425, "c": 4.3}, "sites": [["Sc", "4i", 0, 0.1798, 0], ["Fe", "2c", 0.5, 0, 0.5], ["Sn", "4i", 0, 0.4253, 0], ["Sn", "4j", 0, 0.0752, 0.5], ["Sn", "4j", 0, 0.2945, 0.5]], "relaxed_in": "r²SCAN", "starting_structure": "a guess, made by putting other elements into a structure that a learned potential had relaxed, and scaling its cell"}, "ground_state": {"method": "r²SCAN", "program": "dft", "energy_above_hull_meV_per_atom": 68}, "notes_on_the_results": {"notes": ["By their coarse meshes of k-points, the list's energies can be several meV off.", "Spins are opposed in all of the Fe–Fe pairs at 4.29 Å and in none at 6.07 Å. The spins form alternating (111) layers, 3.0 Å apart.", "This is the lowest state found from 11 collinear starts. The list's distances and energies, per Fe, are from rougher runs with fewer k-points, on the structure relaxed from parallel spins. With the full k-points, and relaxed only where that promised a gain, this state lies 40 meV per Fe below parallel spins. Relaxing this order promised next to no gain, so its structure is the one to which the parallel start relaxed. The list leaves out further states, from −2.9 up."]}}